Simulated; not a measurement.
{"formula": "Ca3RhAl3Si2", "space_group": "P-62m", "property": "orbital make-up of the electronic states", "method": {"name": "r²SCAN, with Löwdin's projections of the states", "program": "our DFT code", "known_error": "In our tests on 61 crystals, our DFT code and VASP agreed within 0.05 eV on a centre and 1 point on a share nine times in ten, but another choice of orbitals often changes a share by 10 to 60% of itself, and typically moves a centre by 0.1 eV, or by 0.3 for an early metal's d and 0.7 for a metal's p."}, "notes": ["Our DFT code projects the states on free atoms' orbitals, made orthogonal by Löwdin's method, and our own script averages over energy, so counts and shares are approximate.", "A shell's centre is the mean energy of the middle 80% of its filled states, over all its element's atoms, and its marks are the means around their 10% and 90% points. Its count includes its share of the bonds, so a formally empty shell has one too.", "Energies are from the Fermi level, and states are counted down to −12 eV, or −17 for Al 3p and Si 3p. A shell may have gaps between its marks, so its centre is a mean and needn't be a level. Weight in a distant band can pull a mark far out, and the centre too.", "Densities of states are of both spins, and are converged to about 5%, except beside narrow peaks and in dips. Those at the Fermi level are averaged over about 0.1 eV, so beside a steep edge they take in its tail.", "The rest of the states lies in shells that aren't named, such as most elements' outer s, or in no orbital, as between the atoms. Most metals' empty p shells aren't projected on, so their neighbours' counts and shares take in part of that weight.", "The empty d shell of Ca is projected on for the shares, and not for the counts.", "The d shell of Ca is wide enough to take in part of the neighbours' states, so its weight at the Fermi level can be too high."], "values": {"filled_shells": {"Rh 4d": {"electrons_per_atom": 8.6, "centre_eV": -2.16, "lower_mark_eV": -3.5, "upper_mark_eV": -1.2}, "Al 3p": {"electrons_per_atom": 2.4, "centre_eV": -2.96, "lower_mark_eV": -7.3, "upper_mark_eV": -0.4}, "Si 3p": {"electrons_per_atom": 3.6, "centre_eV": -2.06, "lower_mark_eV": -4.8, "upper_mark_eV": -0.7}}, "states_at_the_fermi_level_per_eV_per_atom": 0.68, "mean_states_per_eV_per_atom_in_ranges_from_the_fermi_level": {"−1.5 to 0 eV": 0.58, "−0.3 to 0 eV": 0.59, "0 to 0.3 eV": 0.49, "0 to 1.5 eV": 0.27}, "shares_at_the_fermi_level_percent": {"Al 3p": 36, "Ca 3d": 27, "Si 3p": 17, "Rh 4d": 9, "the rest": 12}, "states_at_the_fermi_level_per_eV_per_atom_of_its_element": {"Ca 3d": 0.54, "Rh 4d": 0.54, "Al 3p": 0.73, "Si 3p": 0.51}}, "structure": {"cell": {"a": 6.858, "c": 4.383}, "sites": [["Ca", "3f", 0.4208, 0, 0], ["Rh", "1a", 0, 0, 0], ["Al", "3g", 0.7678, 0, 0.5], ["Si", "2d", "1/3", "2/3", 0.5]], "relaxed_in": "r²SCAN", "starting_structure": "a calculated one from the Alexandria database"}, "ground_state": {"method": "r²SCAN", "program": "our DFT code", "energy_above_hull_meV_per_atom": 91, "magnetic_order": "none"}, "notes_on_the_results": {"notes": ["Within 1.5 eV of the Fermi level the density of states, per eV and atom and averaged over about 0.1 eV, is highest (1.00) at −1.25 eV. Within 1.5 eV of the Fermi level it is lowest (0.045) at +0.90 eV."]}, "run_times": {"this_property": ["Our DFT code, r²SCAN single point with density of states, 2 runs (9 atoms, 288 k-points, 1,815-point k-mesh for the density of states): 38 to 74 s each on 4 vCPUs.", "Of these, the runs added for the analysis of the shells (methods run: r²SCAN) used 2.5 vCPU-minutes.", "Of these, the runs added for the analysis of the Fermi level (methods run: r²SCAN) used 4.9 vCPU-minutes.", "A calculation may also rest on runs that weren't added for it."]}}